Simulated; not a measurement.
{"formula": "CuBSe2", "space_group": "Pna2_1", "property": "point defect", "of": {"defect": "Be on B's site"}, "method": {"name": "HSE06 supercell at one k-point, with the atoms held where r²SCAN left them after a search in PBEsol, and corrected for its size", "program": "VASP 6.6.1, with our DFT code for the band gap and the permittivities, and pydefect 0.10.1 for the correction"}, "notes": ["Charges from +1 to −1 were calculated, in a supercell of 64 atoms whose images lie 11.3 Å apart. There, at one mean-value k-point, away from Γ, VASP relaxed eight defect structures with PBEsol, and then, with r²SCAN, the best at each charge that the defect held. A relaxation stops, often at its first step in the second functional, once it is predicted to gain under 4 meV more in the first or 8 meV in the second, and that gain is counted. One that runs out of steps may have up to 50 meV left. The size correction (after Kumagai and Oba) uses a static permittivity of 9.3 to 9.8 by axis.", "Only the nearest neighbours are listed, so longer bonds may be left out.", "The remaining notes are on the crystal's structure and ground state.", "r²SCAN puts Cu's and Ag's filled d levels too high, so such a compound's gap is typically 0.6 to 1.1 eV too narrow, and can close."], "caution": "Some of these results are doubtful; see the notes after them.", "structure": {"cell": {"a": 6.137, "b": 7.381, "c": 5.986}, "sites": [["Cu", "4a", 0.0876, 0.1257, 0], ["B", "4a", 0.0647, 0.6266, 0.0084], ["Se", "4a", 0.0577, 0.6044, 0.6558], ["Se", "4a", 0.1072, 0.144, 0.607]], "relaxed_in": "r²SCAN", "starting_structure": "a calculated one from the Alexandria database"}, "values": {"host_band_gap_eV": 2.6, "stable_charges": [0, -1], "transition_levels": [{"charges": "0/-1", "above_valence_band_eV": 0.07, "below_conduction_band_eV": 2.54, "kind": "shallow acceptor"}]}, "ground_state": {"method": "r²SCAN", "program": "our DFT code", "energy_above_hull_meV_per_atom": 44, "magnetic_order": "none"}, "notes_on_the_results": {"notes": ["VASP then ran HSE06 on two of the defect's structures and on the perfect cell, with the atoms held. Those are the states that were stable in r²SCAN or might become so, and the hybrid hasn't tested any other charge. The valence-band top is the perfect cell's highest level, moved by r²SCAN's step from its k-point to the true top, and the gap of 2.6 eV is HSE06's by our DFT code.", "As the Fermi level rises through the gap, the defect's charge goes from 0 to −1. (0/−1) is shallow: no deeper state of its hole was found, and a hydrogen-like model with a calculated band mass of 0.45 free-electron masses binds it by roughly 0.068 eV. No positive state was found to be stable in the gap.", "Counting from the valence-band top, the study from r²SCAN's energies, in the same gap, has (0/−1) shallow, about 0.068 eV from the valence-band top by a hydrogen-like model.", "At a charge of −1, it has 4 Se at 2.17 to 2.21 Å, where B had 4 Se at 2.06 to 2.12 Å.", "In HSE06 some of the charge is in a band at a charge of 0, so that state is left out.", "These further numbers aren't settled. A state at a charge of 0 isn't counted, since some of the charge is in a band. If it is counted, then by HSE06's own states, at 0 and −1, (0/−1) lies 0.15 eV above the valence-band top. The energy of so spread a hole depends on the cell. At its one k-point, the perfect crystal's highest filled level lies 0.22 eV below the valence-band top, and the hole gains up to 0.12 eV by exchange with itself.", "A shallow level's depth isn't the hybrid's own, since the model takes its mass and permittivity from the study in r²SCAN. HSE06 often makes so wide a gap too narrow, by a few tenths of an eV or, in the widest, by over 2 eV, so levels may lie further from one edge or both than is given, and one just inside the true gap may be missed.", "Another form of this crystal is 2 meV per atom lower, so this one may be unstable to a distortion that this supercell can't hold."], "on_the_method": {"known_error": "Only two deep acceptors' levels were checked, which were 0.06 and 0.13 eV deeper than measured."}}, "run_times": {"this_property": ["Our DFT code, r²SCAN single point (16 atoms, 36 k-points): 13 s on 4 vCPUs (AMD EPYC).", "Our DFT code, HSE06 single point with band energies (16 atoms, 32 k-points, bands at 4 k-points): 2.3 min on 16 vCPUs (AMD EPYC).", "Our DFT code, r²SCAN single point with band energies (16 atoms, 64 k-points, bands at 4 k-points): 21 s on 4 vCPUs (AMD EPYC).", "Our DFT code, r²SCAN DFPT Γ-point phonons, permittivity and Born charges with their ground state (16 atoms, 72 k-points, further k-points of its own for the field's response): 2.1 min on 16 vCPUs (AMD EPYC).", "pydefect, finite-size charge corrections, 8 runs: 2 s each on 4 vCPUs (AMD EPYC), summing to 16 s.", "Its runs, timed or not, include those on the perfect crystal, and the semilocal search for the defect's structures."]}}